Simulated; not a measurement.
{"fragment": "CH2OH", "formula": "CH3O", "covered_by": "C2H5*, 6 in the cell, or 5.9 a nm²", "face": "Ru(0001)", "about": "Part of a network of reactions for the thermal atomic layer deposition of Ru on itself. The slab was cut from the crystal at rev-vdW-DF2's lattice (a = 2.711, c = 4.276 Å), and is 6.4 Å thick, with its lowest 50% of atoms held. In rev-vdW-DF2's tests of this slab with Cl, CO and an adatom, a finer k-mesh than the energies' moved an energy of adsorption by up to 0.01 eV (0.5%), a wider cell (where the site was the same) by 0.01 eV (0.6%), and more held layers by 0.07 eV (3.3%), where the percentages are of those energies' mean size.", "method": "Plane-wave PAW DFT in our DFT code. rev-vdW-DF2 made the structures and vibrations, from starts that learned potentials proposed, and r²SCAN+rVV10, optB88-vdW and RPBE are single points on those structures. optB88-vdW is close kin to rev-vdW-DF2, so their agreement shows little. RPBE has no dispersion, so it binds large fragments too weakly, to the slab and to each other. A star marks what is adsorbed. Energies are electronic, with no zero-point energy unless they say so. PET-MAD ran with D3 dispersion. The slab is Ru64, with its lowest 32 atoms held, in a cell of 1.02 nm² by 25 Å, with a dipole correction. Its k-mesh is 2×2 shifted for structures and 3×3 shifted for energies, which are extrapolated from a Gaussian smearing of 0.2 eV. Each energy had a search for lower electronic states. rev-vdW-DF2's also tested for a magnet, and the other methods have spin only where it found one. In a bond or a structure the slab's atoms are marked (s) and the layer's (l), and z is from the slab's highest atom under the layer alone. Atoms count as bonded within 1.22 times the sum of their covalent radii plus 0.1 Å, and hollows of different stacking aren't told apart. Wavenumbers are with the slab held still, so by the reduced mass the stretch of a bond to one of its atoms is too low, by up to about half where that atom is much the lighter. The layer is held still too, so the stretch of a heavy atom's bond to one of its light atoms can be several times too low. The layer's copies are spectators, and whatever the equation names is added to them. Every structure has that same count, which stay whole on the slab but are arranged anew, and its energy is taken against the layer alone, as its own search arranged it, which needn't be the lowest way. What is added can squeeze the spectators into the rest of a small cell, which can cost more than on a wide face at this coverage. Only a metal atom that is added, bare or in a complex, may bond to spectators, and not if one of its ligands is their like. Any other bond to one counts as another species, and so as another step. Whether such a layer would form, or last at a process's temperature, isn't tested here.", "the_layer_alone_in_rev-vdW-DF2": {"copies_by_their_bonds": {"C to 3 Ru; H to 1 Ru": 2, "C to 1 Ru": 2, "C to 3 Ru; H to 1 Ru (×2)": 1, "C to 2 Ru; H to 1 Ru": 1}}, "known_errors": ["Against 9 binding energies of H, O and small molecules on Ru, Rh and Ir, derived from measurements, the mean absolute error was 0.33 eV (29% of the mean size) in rev-vdW-DF2, 0.49 (43%) in r²SCAN+rVV10, 0.33 (29%) in optB88-vdW and 0.29 (25%) in RPBE. In rev-vdW-DF2, all of them were too strong. RPBE's error is mostly that of NH₃ and two alkanes, which it binds too weakly or not at all. In rev-vdW-DF2, 7 differences between them of over 0.2 eV (0.61 on average) were 25% off, and 100% had the right sign. So rev-vdW-DF2 missed our pass mark (0.2 eV and 25%, with differences under 50% off and 85% right in sign). Trends between faces are barely tested. No measured case had a halogen, a precursor or a large ligand, or was on Mo or a compound.", "That check is of clean faces. Among spectators only two values were checked, water's binding among O on Ru and CO's barrier to burning among O on Rh (with 0.44 of a layer, against the measured 0.5), and the mean absolute error was 0.18 eV (20% of the mean size) in rev-vdW-DF2, 0.33 (37%) in r²SCAN+rVV10, 0.18 (21%) in optB88-vdW and 0.27 (30%) in RPBE. These are too few for a pass.", "A lower arrangement may exist. A fragment that is no step's reactant has seldom had such a start.", "Of 161 random states and tops on covered faces, a search twice as long from another seed found one lower by over 0.1 eV for 29 (18%), by 1.12 eV at most, and only a higher one for 25. It found one for 1 of the 2 that had none.", "In 14 random cases with no spin in the narrower cells, VASP's r²SCAN+rVV10 gave the saddles' heights over their two ends within 0.008 eV of this program's on average (1.0% of their mean size), and 0.04 eV at worst."], "search": "The learned potential PET-MAD relaxed 72 starts, and then 48 changes to the lowest. Some were set aside, as a spectator broke up (15 starts); a spectator rose out of contact with the slab (2 starts). Another learned potential relaxed the lowest again. DFT relaxed 5 of the proposed structures.", "reaction": "CH4(g) + H2O(g) → CH2OH* + 1.5 H2(g)", "its_energy_eV": {"covered": {"rev-vdW-DF2": 1.65, "r²SCAN+rVV10": 1.68, "optB88-vdW": 1.56, "RPBE": 2.79, "range": "1.23 eV, 64% of their mean size (0.12 eV without RPBE)", "signs": "agree"}, "clean": {"rev-vdW-DF2": 0.78, "r²SCAN+rVV10": 0.74, "optB88-vdW": 0.83, "RPBE": 1.71}}, "rise_from_the_clean_face_eV": {"rev-vdW-DF2": 0.87, "r²SCAN+rVV10": 0.94, "optB88-vdW": 0.74, "RPBE": 1.08, "range": "0.34 eV, 37% of their mean size (0.20 eV without RPBE)", "signs": "agree"}, "in_rev-vdW-DF2": {"bonded": "C to 1 Ru; O to 1 Ru", "bonded_on_the_clean_face": "C to 2 Ru; H to 1 Ru; O to 1 Ru", "bonds_to_the_slab_Å": {"C1–Ru(s)": [2.12], "O4–Ru(s)": [2.25]}, "own_bonds_Å": {"C1–H2": 1.1, "C1–H3": 1.1, "C1–O4": 1.49, "O4–H5": 0.98}, "bader_charge_e": -0.29, "bader_charges_e": {"C1": 0.18, "H2": 0.0, "H3": 0.01, "O4": -1.01, "H5": 0.54}, "work_function_eV": {"the_layer_alone": 3.65, "with_it": 3.77}, "wavenumbers_cm-1": "142 188 286 310 474 475 597 793 1049 1134 1266 1413 2979 3036 3492", "to_the_nearest_spectators_Å": ["H3–H(l) 1.75", "H5–H(l) 1.93", "H2–H(l) 1.99"], "structure_Å": "C1 0.00 0.00 2.01; H2 0.93 0.07 2.59; H3 -0.67 -0.70 2.52; O4 -0.68 1.32 2.11; H5 0.02 2.00 2.20; Ru(s) 0.31 -0.53 -0.02; Ru(s) -1.03 1.75 -0.07; H(l) -2.37 -1.06 2.65; H(l) -0.33 3.52 3.33; H(l) 2.29 1.34 1.89"}, "run_times": ["a search for a fragment's layers with the learned potential PET-MAD (141 atoms): 2,943 s on 16 vCPUs (AMD EPYC).", "anneals by molecular dynamics, and relaxations with a learned potential, and not DFT (106 atoms): 96 s on one shared H100.", "relaxations with a learned potential, and not DFT, 2 runs (106 to 111 atoms): 2 s each on one shared H100.", "rev-vdW-DF2 relaxation of a slab in our DFT code, 9 runs (106 to 111 atoms): 75 to 400 s each on 16 vCPUs (AMD EPYC, Intel Xeon).", "rev-vdW-DF2 single point on a slab in our DFT code, with a search for lower electronic states, 3 runs (106 to 111 atoms): 28 to 298 s each on 16 vCPUs (AMD EPYC).", "a search for a fragment's poses with the learned potential PET-MAD (69 atoms): 109 s on 16 vCPUs (AMD EPYC).", "a search for a fragment's poses among spectators with the learned potential PET-MAD (111 atoms): 894 s on 16 vCPUs (Intel Xeon).", "r²SCAN+rVV10 single point on a slab in our DFT code, with a search for lower electronic states, 2 runs (106 to 111 atoms): 149 to 183 s each on 16 vCPUs (AMD EPYC).", "optB88-vdW single point on a slab in our DFT code, with a search for lower electronic states, 2 runs (106 to 111 atoms): 52 to 61 s each on 16 vCPUs (AMD EPYC).", "RPBE single point on a slab in our DFT code, with a search for lower electronic states, 2 runs (106 to 111 atoms): 40 to 68 s each on 16 vCPUs (AMD EPYC, Intel Xeon).", "rev-vdW-DF2 force constants of an adsorbate by finite differences in our DFT code (111 atoms): 417 s on 16 vCPUs (AMD EPYC)."]}